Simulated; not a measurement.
{"formula": "Sc2ZrPt", "space_group": "Cmcm", "property": "relaxed structure and formation energy", "method": {"name": "r²SCAN", "program": "dft", "known_error": "On alloys and other crystals with few anions or none in our tests, it missed measured formation enthalpies by 0.05 eV per atom and volumes by 1.5% on average. Its competing phases and elements may have used any of our builds. Put on one zero, their energies agreed within 0.13 meV per atom in nine of ten, but about one magnetic run in fifty ended in another state."}, "notes": ["A learned potential took the relaxation's first steps, and DFT finished it. No distortion of lower symmetry was looked for, except any that an order of spins or orbitals brings, so the crystal may be unstable against one.", "The values with spin–orbit coupling rest on a further run, with no atom moved and the spins started along c. All the others leave it out.", "The hull is built from a list of measured and predicted phases of these elements, in the same method. Most of those were relaxed by a learned potential and then loosely by DFT, which in a few left the potential's cell as it was.", "In our tests the cohesive energies of 22 transition metals missed by 0.4 eV per atom on average, and a compound carries its elements' errors in proportion.", "The states at the Fermi level are averaged over about 0.1 eV.", "The formation energy is relative to hcp Sc (ferromagnetic in r²SCAN, unlike the real metal; the moments lower that metal by about 40 meV per Sc atom), ω-Zr (lower in r²SCAN than its usual form) and fcc Pt.", "Our list of phases has no other structure of this formula, so none was compared."], "caution": "Some of these results are doubtful; see the notes after them.", "structure": {"cell": {"a": 3.428, "b": 11.435, "c": 8.781}, "sites": [["Sc", "8f", 0, 0.1326, 0.0622], ["Zr", "4c", 0, 0.4404, 0.25], ["Pt", "4c", 0, 0.7478, 0.25]], "relaxed_in": "r²SCAN", "before_relaxation": {"source": "a calculated one from the Alexandria database", "space_group": "Cmcm", "cell": {"a": 3.389, "b": 11.548, "c": 8.707}, "sites": [["Sc", "8f", 0, 0.1313, 0.0568], ["Zr", "4c", 0, 0.4458, 0.25], ["Pt", "4c", 0, 0.7444, 0.25]]}}, "values": {"formation_energy_eV_per_atom": -0.676, "energy_above_hull_meV_per_atom": 110, "cohesive_energy_eV_per_atom": 5.53, "band_gap_eV": 0.0, "states_at_fermi_level_per_eV_per_atom": 1.15, "unenhanced_sommerfeld_coefficient_mJ_per_K2_per_mol_of_atoms": 2.7, "density_g_per_cm3": 7.26, "volume_Å3_per_atom": 21.51, "magnetic_order": "ferromagnetic", "kind_of_order_is_decided_in_this_method": false, "net_moment_μB_per_formula_unit": 0.47, "formation_energy_with_spin_orbit_eV_per_atom": -0.674, "band_gap_with_spin_orbit_eV": 0.0, "states_at_fermi_level_with_spin_orbit_per_eV_per_atom": 1.17, "dimensions_of_bonding": 3, "is_polar": false, "nearest_neighbours_Å": {"Sc–Pt": 2.72, "Zr–Pt": 2.79}, "neighbours": {"Sc": "3 Pt (2 at 2.72 and 1 at 3.06 Å, the nearest two 78° apart), 6 Sc at 3.22 to 3.43 Å and 4 Zr (2 at 3.24 and 2 at 3.34 Å)", "Zr": "2 Pt at 2.79 Å (76° apart), 8 Sc (4 at 3.24 and 4 at 3.34 Å) and 2 Zr at 3.43 Å", "Pt": "6 Sc (4 at 2.72 and 2 at 3.06 Å) and 2 Zr at 2.79 Å"}, "shortest_distances_of_other_pairs_Å": {"Pt–Pt": 3.43}, "lowest_mixture_of_other_formulas": [{"formula": "Sc2Pt", "space_group": "Pnma", "share_of_atoms": 0.75, "formation_energy_eV_per_atom": -1.047, "structure_is_from": "the Materials Project"}, {"formula": "Zr", "share_of_atoms": 0.25}], "energy_above_that_mixture_meV_per_atom": 110}, "notes_on_the_results": {"notes": ["The magnetic order is undecided, since the lowest states are too close to rank with confidence. DFT often gives a metal weak moments that the real one lacks, so this one's may not be real."]}, "run_times": {"relaxation_and_ground_state": ["The learned potential PET-MAD, first guess at the structure, which DFT may not use (8 atoms): 13 s on 4 vCPUs (AMD EPYC).", "r²SCAN single point, 12 runs (8 atoms): from 13 s (180 k-points, light settings) to 3.1 min (180 k-points, spin-polarised, light settings) on 4 vCPUs (Intel Xeon), summing to 13 min.", "r²SCAN single point (8 atoms, 576 k-points, spin-polarised): 30 s on 16 vCPUs (Intel Xeon).", "r²SCAN relaxation (8 atoms, 288 k-points, spin-polarised, 6 steps): 17 s on 16 vCPUs (AMD EPYC).", "r²SCAN single point with band energies (8 atoms, 576 k-points, bands at 242 k-points, spin-polarised): 45 s on 16 vCPUs (Intel Xeon).", "r²SCAN single point with density of states (8 atoms, 108 k-points, 864-point k-mesh for the density of states, spin-polarised): 9 s on 16 vCPUs (AMD EPYC).", "r²SCAN+SOC single point with density of states (8 atoms, 108 k-points, 864-point k-mesh for the density of states): 63 s on 16 vCPUs (Intel Xeon).", "Together these used 98 vCPU-minutes."]}}